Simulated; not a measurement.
{"formula": "La2RhPt", "space_group": "Amm2", "property": "electric field gradients and quadrupole couplings", "method": {"name": "r²SCAN", "program": "dft", "known_error": "These runs use's own PAW data, which differ from the ground state's."}, "notes": ["The gradients are for atoms at rest. Vzz is the tensor's principal value of largest size. A coupling is the size of eQVzz/h, for the isotope's tabulated quadrupole moment Q (Stone, IAEA, INDC(NDS)-0833, 2021). A site's number counts its element's sites in the structure's order.", "Spin–orbit coupling is left out, which can move the gradients at and beside Pt. In our tests it moved some heavy elements' by next to nothing, and Bi's in Bi₂Se₃ by over half.", "We haven't compared a gradient at Pt with measurement, so the known error doesn't cover it."], "caution": "Some of these results are doubtful; see the notes after them.", "structure": {"cell": {"a": 4.38, "b": 4.005, "c": 11.137}, "sites": [["La", "2a", 0, 0, 0], ["La", "2b", 0.5, 0, 0.2761], ["Rh", "2a", 0, 0, 0.7382], ["Pt", "2b", 0.5, 0, 0.5546]], "relaxed_in": "r²SCAN", "starting_structure": "a calculated one from the Alexandria database"}, "values": {"sites": {"La1": {"Vzz_1e21_V_per_m2": 6.57, "asymmetry": 0.23, "isotope": "139La", "quadrupole_coupling_size_MHz": 32.7, "highest_NQR_line_MHz": 6.97}, "La2": {"Vzz_1e21_V_per_m2": 2.42, "asymmetry": 0.42, "isotope": "139La", "quadrupole_coupling_size_MHz": 12.0, "highest_NQR_line_MHz": 2.53}, "Rh": {"Vzz_1e21_V_per_m2": 2.79, "asymmetry": 0.57}, "Pt": {"Vzz_1e21_V_per_m2": 18.0, "asymmetry": 0.27, "Vzz_axis": "along b"}}}, "ground_state": {"method": "r²SCAN", "program": "dft", "energy_above_hull_meV_per_atom": 7, "magnetic_order": "none"}, "notes_on_the_results": {"notes": ["By Löwdin's projections in the DFT code, Pt's d orbitals hold 9.01 electrons, and dxy + dx²−y² − (dxz + dyz)/2 − dz² is −0.01, with z along the axis of Vzz. These counts move charge from anions to cations, so they compare only between sites with like neighbours, and to about 0.03 electron. A positive imbalance makes Vzz more positive, but uneven p orbitals, which aren't counted, often outweigh it.", "The gradient at Pt is what is left of large parts that cancel.", "At La1, La2 and Rh, a coarser mesh of k-points may change the gradient by up to a quarter, or by 0.04 × 10²¹ V/m² where it is small."]}, "run_times": {"this_property": ["r²SCAN single point with electric field gradients (4 atoms, 10,200 k-points): 42 s on 16 vCPUs (Intel Xeon).", "r²SCAN single point with electric field gradients on a coarser k-mesh as a check (4 atoms, 4,200 k-points): 1.7 min on 4 vCPUs (Intel Xeon).", "r²SCAN single point (4 atoms, 2,112 k-points): 56 s on 4 vCPUs (AMD EPYC).", "Together these used 22 vCPU-minutes."]}}